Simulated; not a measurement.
{"formula": "RbSH", "space_group": "P2_1/m", "property": "Seebeck coefficient against doping and temperature", "of": {"carriers": "electrons"}, "method": {"name": "Boltzmann equation at a constant relaxation time, on HSE06's bands with spin–orbit coupling, as our own script fitted them to its levels and r²SCAN's", "program": "The DFT code and BoltzTraP2 26.3.1", "known_error": "In our only tests with gaps over 1 eV in r²SCAN, on three oxides and TiCoSb, whose gaps reach 2.2 eV, it fell short of all 14 measured coefficients, typically by a third."}, "notes": ["BoltzTraP2 interpolated the bands from 172 k-points that symmetry leaves distinct, and misses further points near the edges by about 1 meV.", "Each mass is that of one parabolic band with as many electrons and the same conductivity or Seebeck coefficient.", "The values without an axis are for grains of all orientations side by side. In so low a symmetry the axes are the conductivity's principal ones, which are found anew at each doping and temperature.", "While one sign of carrier conducts, the coefficient depends on how the relaxation time changes with energy, and not on its length. The second set of values has scattering in proportion to the density of states, which in doped crystals missed measurements by more, nearly always falling short, and sometimes had the wrong sign.", "Doping only moves the Fermi level in the static crystal's bands, which is crude at 10²¹ per cm³. Phonon drag and polarons are left out, and whether the crystal can be so doped or so heated isn't calculated.", "The remaining notes are on the crystal's structure and ground state.", "A real form can lie above another if it is made at high pressure or temperature. DFT can also misrank two forms, as r²SCAN puts rutile above anatase, and hcp Co above bcc.", "The gap in r²SCAN+rVV10 is typically 20 to 30% too narrow, by our tests."], "caution": "Some of these results are doubtful; see the notes after them.", "structure": {"cell": {"a": 4.498, "b": 5.12, "c": 6.825, "beta": 102.24}, "sites": [["Rb", "2e", 0.2329, 0.25, 0.2619], ["H", "2e", 0.5278, 0.25, 0.8985], ["S", "2e", 0.2644, 0.25, 0.761]], "relaxed_in": "r²SCAN+rVV10", "starting_structure": "a calculated one from the Materials Project"}, "values": {"net_doping_per_cm3": [1e+18, 1e+19, 1e+20, 1e+21], "seebeck_coefficient_microvolt_per_K": {"300 K": [-373, -185, -55, null], "600 K": [-463, -268, -104, null], "900 K": [-518, -322, -146, null]}, "seebeck_coefficient_with_scattering_by_density_of_states_microvolt_per_K": {"300 K": [-324, -144, -32, null], "600 K": [-413, -221, -67, null], "900 K": [-465, -270, -97, null]}, "seebeck_coefficient_by_axis_microvolt_per_K": {"best conducting": {"300 K": [-372, -184, -54, null], "600 K": [-462, -267, -102, null], "900 K": [-517, -321, -145, null]}, "second": {"300 K": [-373, -186, -55, null], "600 K": [-463, -268, -104, null], "900 K": [-517, -321, -144, null]}, "third": {"300 K": [-374, -186, -56, null], "600 K": [-464, -270, -105, null], "900 K": [-521, -325, -149, null]}}, "conductivity_over_relaxation_time_1e18_per_ohm_m_s": {"300 K": [0.071, 0.7, 6.6, null], "600 K": [0.069, 0.68, 6.4, null], "900 K": [0.066, 0.66, 6.3, null]}, "conductivity_over_relaxation_time_by_axis_1e18_per_ohm_m_s": {"best conducting": {"300 K": [0.077, 0.76, 7.0, null], "600 K": [0.074, 0.73, 6.9, null], "900 K": [0.071, 0.7, 6.7, null]}, "second": {"300 K": [0.076, 0.75, 6.9, null], "600 K": [0.073, 0.73, 6.8, null], "900 K": [0.07, 0.7, 6.6, null]}, "third": {"300 K": [0.06, 0.6, 5.7, null], "600 K": [0.059, 0.58, 5.6, null], "900 K": [0.057, 0.57, 5.5, null]}}, "fermi_level_above_the_conduction_band_bottom_eV": {"300 K": [-0.05, 0.03, 0.19, null], "600 K": [-0.15, -0.02, 0.18, null], "900 K": [-0.27, -0.09, 0.15, null]}, "conductivity_mass_in_electron_masses": {"300 K": [0.4, 0.4, 0.43, null], "600 K": [0.41, 0.41, 0.44, null], "900 K": [0.43, 0.43, 0.45, null]}, "seebeck_mass_in_electron_masses": {"300 K": [0.39, 0.39, 0.4, null], "600 K": [0.39, 0.4, 0.4, null], "900 K": [0.4, 0.4, 0.42, null]}, "highest_power_factor_over_relaxation_time_1e10_W_per_m_K2_s": {"300 K": 2.6, "600 K": 7.1, "900 K": 18}, "doping_at_that_power_factor_per_cm3": {"300 K": 2e+19, "600 K": 6e+19, "900 K": 5e+20}, "seebeck_coefficient_at_that_power_factor_microvolt_per_K": {"300 K": -136, "600 K": -136, "900 K": -78}, "with_a_coefficient_of_at_least_100_microvolt_per_K": {"highest_power_factor_over_relaxation_time_1e10_W_per_m_K2_s": {"900 K": 14}, "doping_at_that_power_factor_per_cm3": {"900 K": 2e+20}, "seebeck_coefficient_at_that_power_factor_microvolt_per_K": {"900 K": -102}}, "gap_of_these_bands_eV": 4.3}, "ground_state": {"method": "r²SCAN+rVV10", "program": "dft", "energy_above_hull_meV_per_atom": 13, "magnetic_order": "none"}, "notes_on_the_results": {"notes": ["The bands are r²SCAN's, corrected by a fit to HSE06's own levels at 62 k-points. Near the edges the fit misses a point that is left out of it by about 2 meV, on average.", "The bands have a gap of 4.30 eV, against a gap of 3.73 eV in r²SCAN with spin–orbit coupling.", "Within 0.3 eV of their bottom, the conduction bands have minima at Γ (one valley).", "A null Seebeck coefficient at one doping is where the Fermi level would lie over 0.5 eV beyond the gap, which wasn't calculated.", "The highest power factor is sought among the dopings of 10¹⁷ to 10²¹ per cm³ that give the coefficient the carriers' own sign, and leave the Fermi level within 0.5 eV of the gap. At 900 K it is still rising at one of those limits. At 900 K its coefficient is under 100 μV/K in size, so the carriers' own conduction of heat would leave a poor thermoelectric.", "The remaining notes are on the crystal's structure and ground state.", "The crystal lies 13 meV per atom above another structure of this formula, one built by analogy with a form of CsHS, in space group I4/m."]}, "run_times": {"this_property": ["r²SCAN single point, 2 runs (6 atoms): 7 s (60 k-points) and 8 s (270 k-points) on 4 vCPUs (AMD EPYC).", "r²SCAN single point with band energies, 2 runs (6 atoms, 60 k-points): 6 s (bands at 5 k-points) and 12 s (bands at 134 k-points) on 4 vCPUs (AMD EPYC).", "r²SCAN+SOC single point with band energies, 3 runs (6 atoms, 60 k-points): from 6 s (bands at 46 k-points) to 9 s (bands at 62 k-points) on 16 vCPUs (AMD EPYC), summing to 23 s.", "r²SCAN+SOC single point with band energies (6 atoms, 60 k-points, bands at 14 k-points): 12 s on 4 vCPUs (AMD EPYC).", "Gaussian-process model of a hybrid's correction to the bands, 3 runs: 1 s each on 4 vCPUs (AMD EPYC), summing to 3 s.", "HSE06+SOC single point with band energies, 2 runs (6 atoms, 36 k-points, light settings): 29 s (bands at 20 k-points) and 30 s (bands at 28 k-points) on 16 vCPUs (AMD EPYC).", "BoltzTraP2, band interpolation and Boltzmann transport (6 atoms, 6 bands, 172 irreducible k-points): 5 s on 4 vCPUs (AMD EPYC).", "BoltzTraP2, band interpolation and search for valleys (6 atoms, 6 bands, 172 irreducible k-points): 2 s on 4 vCPUs (AMD EPYC).", "Together these used 26 vCPU-minutes."]}}